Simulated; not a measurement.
{"material": "amorphous Si₀.₇Ga₀.₃O₁.₁₃N₀.₄₈ on 4H-SiC", "family": "amorphous insulators on GaN and silicon carbide", "design": {"channel": "4H-SiC", "host": "Si", "guest": "Ga", "share": 0.3, "nitrogen": 0.3}, "what": "one periodic stack of amorphous Si₀.₇Ga₀.₃O₁.₁₃N₀.₄₈ and 4H-SiC(0001), with two interfaces", "formula": "Ga14C120H24N26O60Si153", "method": "Quenched from the melt with the learned potential PET-MAD, and partly relaxed in r²SCAN with the channel's inner planes held. The barriers use this stack's line-up, HSE06 edges for the channel, and dielectric-dependent PBE0 edges for the vibrating glass. The channel is two mirrored halves, whose backs are capped with hydrogen and face each other across a gap.", "check_against_measurements": {"summary": "Barriers for holes were compared with 18 photoemission values from three groups, mostly of simple oxides on GaN. A change of insulator within one group's values was 0.63 eV off, against 1.03 eV for predicting no change, but among the metal oxides alone it was hardly better than predicting no change. Barriers for electrons failed the same check (1.6 eV off, no better than no change), and oxynitrides, the interface's own dipole and the other properties are unchecked.", "properties": {"barrier for holes": {"bar": "missed, with an error in a change of 0.63 eV, where 0.5 was allowed and predicting no change gives 1.03", "least_change_taken_as_resolved": "0.65 eV"}}, "failed": {"barrier for electrons": "an error in a change of 1.63 eV, against a bar of 0.50 and 1.60 for predicting no change"}}, "known_limit": "Against 12 measured cases on GaN and SiC, ten of this method's conduction edges were within about 0.8 eV, as often high as low. MgO's was about 3 eV too low, and that of an oxide of Al and Ti 1.5 eV too high. So a change in the barrier for electrons between insulators was no better than predicting none.", "caveats": ["By our own rule, a cell is partly crystallised if its cations' strongest Bragg peak is over half a perfect crystal's. Glassy ones have 0.15 to 0.4 of it, and some lie between.", "The hybrid's gaps of these glasses can miss those of real films by about 2 eV either way. Silica's is 9.9 eV against a measured 8.9 (Afanas'ev and Stesmans, 2000), and MgO's barriers on GaN are 2.3 eV for holes and 0.1 for electrons, against a measured 1.2 and 2.8 (Supardan and colleagues, 2019)."], "against_photoemission": "This very pair wasn't compared. In the check's SiO₂ on 4H-SiC, the insulator's conduction edge over the channel's valence edge is 0.13 eV above one group's measured value, and the barrier for holes is 0.88 eV above one group's measured value. Nitrogen moves the valence edge, and this design may miss by another amount.", "quench_ps": 13.8, "partly_crystallised": false, "strongest_bragg_peak_of_the_cations": 0.205, "barriers_ev": {"electrons": 1.2, "holes": 1.656}, "r2scan_gap_at_one_k_point_ev": 1.341, "largest_force_left_ev_angstrom": 0.083, "structure_from_learned_potential": {"lattice_angstrom": [[9.228, 5.328, 0.0], [-9.228, 5.328, 0.0], [0.0, 0.0, 47.226]], "sites_fractional": [["Si", 0.9948, 0.4957, 0.5808], ["Si", 0.1655, 0.8314, 0.5793], ["Si", 0.0051, 0.9967, 0.5817], ["Si", 0.1561, 0.3266, 0.5814], ["Si", 0.3276, 0.664, 0.5802], ["Si", 0.3339, 0.1731, 0.5787], ["Si", 0.4985, 0.4999, 0.5805], ["Si", 0.6576, 0.8242, 0.583], ["Si", 0.4915, 0.0003, 0.5793], ["Si", 0.6623, 0.3322, 0.5797], ["Si", 0.8334, 0.667, 0.5814], ["Si", 0.8293, 0.1602, 0.5815], ["C", 0.1619, 0.6629, 0.5669], ["C", 0.3278, 0.0012, 0.5659], ["C", 0.1637, 0.1658, 0.5669], ["C", 0.3279, 0.4958, 0.5683], ["C", 0.4965, 0.832, 0.5678], ["C", 0.5004, 0.3361, 0.5656], ["C", 0.6653, 0.6658, 0.5676], ["C", 0.8313, 0.9926, 0.5696], ["C", 0.6648, 0.1649, 0.5675], ["C", 0.8302, 0.4989, 0.5677], ["C", 0.9988, 0.8304, 0.5671], ["C", 0.9936, 0.3291, 0.5671], ["Si", 0.1658, 0.6657, 0.5269], ["Si", 0.3323, 0.0003, 0.5265], ["Si", 0.1657, 0.1664, 0.527], ["Si", 0.332, 0.4988, 0.5275], ["Si", 0.4999, 0.833, 0.5274], ["Si", 0.5004, 0.3343, 0.5263], ["Si", 0.6667, 0.6669, 0.5274], ["Si", 0.8327, 0.9981, 0.5281], ["Si", 0.6668, 0.1666, 0.5272], ["Si", 0.8327, 0.4999, 0.5273], ["Si", 0.9996, 0.833, 0.527], ["Si", 0.9988, 0.3325, 0.5272], ["C", 0.1667, 0.5, 0.5137], ["C", 0.3333, 0.8333, 0.5137], ["C", 0.1667, 1.0, 0.5137], ["C", 0.3333, 0.3333, 0.5137], ["C", 0.5, 0.6667, 0.5137], ["C", 0.5, 0.1667, 0.5137], ["C", 0.6667, 0.5, 0.5137], ["C", 0.8333, 0.8333, 0.5137], ["C", 0.6667, 1.0, 0.5137], ["C", 0.8333, 0.3333, 0.5137], ["C", 0.0, 0.6667, 0.5137], ["C", 0.0, 0.1667, 0.5137], ["Si", 0.1667, 0.5, 0.4736], ["Si", 0.3333, 0.8333, 0.4736], ["Si", 0.1667, 1.0, 0.4736], ["Si", 0.3333, 0.3333, 0.4736], ["Si", 0.5, 0.6667, 0.4736], ["Si", 0.5, 0.1667, 0.4736], ["Si", 0.6667, 0.5, 0.4736], ["Si", 0.8333, 0.8333, 0.4736], ["Si", 0.6667, 1.0, 0.4736], ["Si", 0.8333, 0.3333, 0.4736], ["Si", 0.0, 0.6667, 0.4736], ["Si", 0.0, 0.1667, 0.4736], ["C", 0.1667, 0.6667, 0.4603], ["C", 0.3333, 0.0, 0.4603], ["C", 0.1667, 0.1667, 0.4603], ["C", 0.3333, 0.5, 0.4603], ["C", 0.5, 0.8333, 0.4603], ["C", 0.5, 0.3333, 0.4603], ["C", 0.6667, 0.6667, 0.4603], ["C", 0.8333, 0.0, 0.4603], ["C", 0.6667, 0.1667, 0.4603], ["C", 0.8333, 0.5, 0.4603], ["C", 0.0, 0.8333, 0.4603], ["C", 0.0, 0.3333, 0.4603], ["Si", 0.1667, 0.6667, 0.4203], ["Si", 0.3333, 0.0, 0.4203], ["Si", 0.1667, 0.1667, 0.4203], ["Si", 0.3333, 0.5, 0.4203], ["Si", 0.5, 0.8333, 0.4203], ["Si", 0.5, 0.3333, 0.4203], ["Si", 0.6667, 0.6667, 0.4203], ["Si", 0.8333, 0.0, 0.4203], ["Si", 0.6667, 0.1667, 0.4203], ["Si", 0.8333, 0.5, 0.4203], ["Si", 0.0, 0.8333, 0.4203], ["Si", 0.0, 0.3333, 0.4203], ["C", 1.0, 0.5, 0.4071], ["C", 0.1667, 0.8333, 0.4071], ["C", 0.0, 0.0, 0.4071], ["C", 0.1667, 0.3333, 0.4071], ["C", 0.3333, 0.6667, 0.4071], ["C", 0.3333, 0.1667, 0.4071], ["C", 0.5, 0.5, 0.4071], ["C", 0.6667, 0.8333, 0.4071], ["C", 0.5, 1.0, 0.4071], ["C", 0.6667, 0.3333, 0.4071], ["C", 0.8333, 0.6667, 0.4071], ["C", 0.8333, 0.1667, 0.4071], ["Si", 1.0, 0.5, 0.367], ["Si", 0.1667, 0.8333, 0.367], ["Si", 0.0, 0.0, 0.367], ["Si", 0.1667, 0.3333, 0.367], ["Si", 0.3333, 0.6667, 0.367], ["Si", 0.3333, 0.1667, 0.367], ["Si", 0.5, 0.5, 0.367], ["Si", 0.6667, 0.8333, 0.367], ["Si", 0.5, 1.0, 0.367], ["Si", 0.6667, 0.3333, 0.367], ["Si", 0.8333, 0.6667, 0.367], ["Si", 0.8333, 0.1667, 0.367], ["C", 0.1667, 0.6667, 0.3537], ["C", 0.3333, 0.0, 0.3537], ["C", 0.1667, 0.1667, 0.3537], ["C", 0.3333, 0.5, 0.3537], ["C", 0.5, 0.8333, 0.3537], ["C", 0.5, 0.3333, 0.3537], ["C", 0.6667, 0.6667, 0.3537], ["C", 0.8333, 0.0, 0.3537], ["C", 0.6667, 0.1667, 0.3537], ["C", 0.8333, 0.5, 0.3537], ["C", 0.0, 0.8333, 0.3537], ["C", 0.0, 0.3333, 0.3537], ["H", 0.1667, 0.6667, 0.331], ["H", 0.3333, 0.0, 0.331], ["H", 0.1667, 0.1667, 0.331], ["H", 0.3333, 0.5, 0.331], ["H", 0.5, 0.8333, 0.331], ["H", 0.5, 0.3333, 0.331], ["H", 0.6667, 0.6667, 0.331], ["H", 0.8333, 0.0, 0.331], ["H", 0.6667, 0.1667, 0.331], ["H", 0.8333, 0.5, 0.331], ["H", 0.0, 0.8333, 0.331], ["H", 0.0, 0.3333, 0.331], ["Si", 0.0041, 0.5053, 0.0012], ["Si", 0.1645, 0.838, 0.9994], ["Si", 0.0023, 0.0041, 0.0012], ["Si", 0.1662, 0.3361, 0.0018], ["Si", 0.339, 0.6662, 0.9961], ["Si", 0.3312, 0.1761, 0.0006], ["Si", 0.5091, 0.5087, 0.0028], ["Si", 0.6708, 0.8418, 0.0018], ["Si", 0.5005, 0.0097, 0.998], ["Si", 0.6667, 0.3353, 0.9991], ["Si", 0.8356, 0.6752, 0.9999], ["Si", 0.84, 0.1777, 0.0001], ["C", 0.1735, 0.6725, 0.0116], ["C", 0.3331, 0.0062, 0.012], ["C", 0.1654, 0.1705, 0.0146], ["C", 0.3368, 0.5034, 0.0127], ["C", 0.4989, 0.8386, 0.0111], ["C", 0.503, 0.3373, 0.0136], ["C", 0.6726, 0.6755, 0.0155], ["C", 0.8371, 0.0092, 0.0132], ["C", 0.6691, 0.1705, 0.0126], ["C", 0.8343, 0.5046, 0.0116], ["C", 0.001, 0.8368, 0.0143], ["C", 0.0023, 0.3401, 0.015], ["Si", 0.1688, 0.6679, 0.0526], ["Si", 0.3333, 0.0009, 0.0527], ["Si", 0.1664, 0.167, 0.054], ["Si", 0.3338, 0.5013, 0.0532], ["Si", 0.4987, 0.834, 0.0524], ["Si", 0.5006, 0.3336, 0.0535], ["Si", 0.6683, 0.6683, 0.0543], ["Si", 0.8341, 0.0018, 0.0534], ["Si", 0.6669, 0.167, 0.053], ["Si", 0.8332, 0.5008, 0.0528], ["Si", 1.0, 0.8336, 0.0537], ["Si", 0.0001, 0.3343, 0.0542], ["C", 0.1667, 0.5, 0.0665], ["C", 0.3333, 0.8333, 0.0665], ["C", 0.1667, 1.0, 0.0665], ["C", 0.3333, 0.3333, 0.0665], ["C", 0.5, 0.6667, 0.0665], ["C", 0.5, 0.1667, 0.0665], ["C", 0.6667, 0.5, 0.0665], ["C", 0.8333, 0.8333, 0.0665], ["C", 0.6667, 1.0, 0.0665], ["C", 0.8333, 0.3333, 0.0665], ["C", 0.0, 0.6667, 0.0665], ["C", 0.0, 0.1667, 0.0665], ["Si", 0.1667, 0.5, 0.1066], ["Si", 0.3333, 0.8333, 0.1066], ["Si", 0.1667, 1.0, 0.1066], ["Si", 0.3333, 0.3333, 0.1066], ["Si", 0.5, 0.6667, 0.1066], ["Si", 0.5, 0.1667, 0.1066], ["Si", 0.6667, 0.5, 0.1066], ["Si", 0.8333, 0.8333, 0.1066], ["Si", 0.6667, 1.0, 0.1066], ["Si", 0.8333, 0.3333, 0.1066], ["Si", 0.0, 0.6667, 0.1066], ["Si", 0.0, 0.1667, 0.1066], ["C", 0.1667, 0.6667, 0.12], ["C", 0.3333, 0.0, 0.12], ["C", 0.1667, 0.1667, 0.12], ["C", 0.3333, 0.5, 0.12], ["C", 0.5, 0.8333, 0.12], ["C", 0.5, 0.3333, 0.12], ["C", 0.6667, 0.6667, 0.12], ["C", 0.8333, 0.0, 0.12], ["C", 0.6667, 0.1667, 0.12], ["C", 0.8333, 0.5, 0.12], ["C", 0.0, 0.8333, 0.12], ["C", 0.0, 0.3333, 0.12], ["Si", 0.1667, 0.6667, 0.16], ["Si", 0.3333, 0.0, 0.16], ["Si", 0.1667, 0.1667, 0.16], ["Si", 0.3333, 0.5, 0.16], ["Si", 0.5, 0.8333, 0.16], ["Si", 0.5, 0.3333, 0.16], ["Si", 0.6667, 0.6667, 0.16], ["Si", 0.8333, 0.0, 0.16], ["Si", 0.6667, 0.1667, 0.16], ["Si", 0.8333, 0.5, 0.16], ["Si", 0.0, 0.8333, 0.16], ["Si", 0.0, 0.3333, 0.16], ["C", 1.0, 0.5, 0.1732], ["C", 0.1667, 0.8333, 0.1732], ["C", 0.0, 0.0, 0.1732], ["C", 0.1667, 0.3333, 0.1732], ["C", 0.3333, 0.6667, 0.1732], ["C", 0.3333, 0.1667, 0.1732], ["C", 0.5, 0.5, 0.1732], ["C", 0.6667, 0.8333, 0.1732], ["C", 0.5, 1.0, 0.1732], ["C", 0.6667, 0.3333, 0.1732], ["C", 0.8333, 0.6667, 0.1732], ["C", 0.8333, 0.1667, 0.1732], ["Si", 1.0, 0.5, 0.2133], ["Si", 0.1667, 0.8333, 0.2133], ["Si", 0.0, 0.0, 0.2133], ["Si", 0.1667, 0.3333, 0.2133], ["Si", 0.3333, 0.6667, 0.2133], ["Si", 0.3333, 0.1667, 0.2133], ["Si", 0.5, 0.5, 0.2133], ["Si", 0.6667, 0.8333, 0.2133], ["Si", 0.5, 1.0, 0.2133], ["Si", 0.6667, 0.3333, 0.2133], ["Si", 0.8333, 0.6667, 0.2133], ["Si", 0.8333, 0.1667, 0.2133], ["C", 0.1667, 0.6667, 0.2266], ["C", 0.3333, 0.0, 0.2266], ["C", 0.1667, 0.1667, 0.2266], ["C", 0.3333, 0.5, 0.2266], ["C", 0.5, 0.8333, 0.2266], ["C", 0.5, 0.3333, 0.2266], ["C", 0.6667, 0.6667, 0.2266], ["C", 0.8333, 0.0, 0.2266], ["C", 0.6667, 0.1667, 0.2266], ["C", 0.8333, 0.5, 0.2266], ["C", 0.0, 0.8333, 0.2266], ["C", 0.0, 0.3333, 0.2266], ["H", 0.1667, 0.6667, 0.2493], ["H", 0.3333, 0.0, 0.2493], ["H", 0.1667, 0.1667, 0.2493], ["H", 0.3333, 0.5, 0.2493], ["H", 0.5, 0.8333, 0.2493], ["H", 0.5, 0.3333, 0.2493], ["H", 0.6667, 0.6667, 0.2493], ["H", 0.8333, 0.0, 0.2493], ["H", 0.6667, 0.1667, 0.2493], ["H", 0.8333, 0.5, 0.2493], ["H", 0.0, 0.8333, 0.2493], ["H", 0.0, 0.3333, 0.2493], ["O", 0.5317, 0.1779, 0.8576], ["N", 0.3331, 0.6503, 0.9582], ["N", 0.7497, 0.6268, 0.8174], ["N", 0.9866, 0.8796, 0.9145], ["N", 0.2642, 0.0341, 0.6552], ["N", 0.036, 0.1273, 0.6627], ["O", 0.2606, 0.3166, 0.8377], ["Ga", 0.6498, 0.1183, 0.6332], ["Si", 0.6498, 0.0779, 0.7872], ["N", 0.4037, 0.0897, 0.7089], ["Si", 0.4063, 0.5821, 0.931], ["O", 0.6865, 0.1731, 0.9213], ["Ga", 0.1843, 0.6966, 0.9461], ["O", 0.7839, 0.9254, 0.8307], ["O", 0.1717, 0.8065, 0.7171], ["N", 0.8238, 0.1491, 0.6183], ["Ga", 0.8909, 0.3304, 0.7917], ["O", 0.3675, 0.075, 0.8122], ["O", 0.5545, 0.7447, 0.7626], ["Si", 0.1878, 0.3044, 0.802], ["Si", 0.063, 0.6686, 0.7831], ["Ga", 0.6951, 0.3636, 0.6763], ["Si", 0.312, 0.683, 0.6481], ["Si", 0.4969, 0.3396, 0.629], ["O", 0.6268, 0.7875, 0.6178], ["O", 0.8674, 0.2111, 0.9653], ["O", 0.4548, 0.2095, 0.9243], ["Si", 0.9863, 0.4866, 0.6499], ["O", 0.2431, 0.0625, 0.8571], ["O", 0.2908, 0.9938, 0.7586], ["O", 0.6388, 0.3264, 0.6152], ["O", 0.1484, 0.6065, 0.6594], ["N", 0.9677, 0.8393, 0.6655], ["O", 0.1806, 0.836, 0.614], ["Si", 0.6138, 0.7967, 0.7298], ["Si", 0.0161, 0.3478, 0.9522], ["Ga", 0.4371, 0.8149, 0.8245], ["Si", 0.8552, 0.5766, 0.8356], ["Ga", 0.6702, 0.7308, 0.8327], ["N", 0.4817, 0.6838, 0.8446], ["O", 0.1219, 0.3034, 0.6155], ["O", 0.0082, 0.9926, 0.9667], ["Si", 0.4184, 0.1428, 0.6749], ["N", 0.0829, 0.3789, 0.8016], ["N", 0.7192, 0.212, 0.8131], ["Si", 0.892, 0.3596, 0.7261], ["Si", 0.8458, 0.6764, 0.6505], ["N", 0.1355, 0.4755, 0.8643], ["Ga", 0.3233, 0.5044, 0.8585], ["N", 0.833, 0.7005, 0.9624], ["N", 0.3385, 0.6099, 0.8996], ["O", 0.5799, 0.9181, 0.7183], ["O", 0.1741, 0.158, 0.9178], ["Si", 0.337, 0.955, 0.7879], ["Si", 0.3664, 0.5608, 0.6965], ["Ga", 0.9387, 0.8944, 0.7017], ["O", 0.656, 0.5604, 0.7643], ["N", 0.9654, 0.3282, 0.662], ["N", 0.1354, 0.8246, 0.9633], ["O", 0.0594, 0.392, 0.9195], ["Si", 0.7003, 0.2455, 0.8474], ["N", 0.5078, 0.4966, 0.6174], ["N", 0.9675, 0.5532, 0.8116], ["O", 0.9876, 0.4918, 0.615], ["Si", 0.7928, 0.6813, 0.7815], ["O", 0.2609, 0.3903, 0.6985], ["Si", 0.0163, 0.0515, 0.9035], ["N", 0.4755, 0.0139, 0.6147], ["O", 0.7753, 0.1832, 0.8699], ["O", 0.5422, 0.5396, 0.969], ["Si", 0.1476, 0.1312, 0.8441], ["O", 0.1505, 0.6348, 0.759], ["Si", 0.0835, 0.0053, 0.6495], ["O", 0.5834, 0.1409, 0.6675], ["Si", 0.3277, 0.2467, 0.9341], ["Si", 0.5596, 0.6442, 0.6396], ["Ga", 0.4797, 0.5464, 0.7615], ["O", 0.8039, 0.0697, 0.7838], ["O", 0.3302, 0.3919, 0.7818], ["O", 0.1442, 0.3309, 0.9673], ["O", 0.7784, 0.8377, 0.722], ["O", 0.6763, 0.8332, 0.9675], ["O", 0.3626, 0.4118, 0.9293], ["Si", 0.7416, 0.0905, 0.8992], ["Si", 0.2414, 0.9776, 0.7251], ["O", 0.3207, 0.6605, 0.6145], ["Si", 0.3186, 0.9363, 0.6344], ["O", 0.8724, 0.3919, 0.7583], ["O", 0.7785, 0.4219, 0.8527], ["O", 0.6147, 0.9246, 0.8969], ["O", 0.6861, 0.6515, 0.6599], ["Ga", 0.0729, 0.486, 0.8305], ["N", 0.3706, 0.882, 0.8547], ["N", 0.4829, 0.9257, 0.7929], ["O", 0.3539, 0.21, 0.6128], ["O", 0.9442, 0.7027, 0.8588], ["O", 0.8485, 0.6814, 0.6157], ["O", 0.3187, 0.201, 0.9672], ["O", 0.6183, 0.1365, 0.7587], ["O", 0.3631, 0.8482, 0.6566], ["O", 0.0361, 0.9975, 0.6158], ["Si", 0.5728, 0.1832, 0.9422], ["O", 0.0169, 0.4949, 0.9657], ["O", 0.1101, 0.0109, 0.7198], ["O", 0.5077, 0.6153, 0.718], ["N", 0.0694, 0.1136, 0.8106], ["O", 0.9998, 0.5201, 0.7127], ["O", 0.9394, 0.6911, 0.7689], ["O", 0.0319, 0.0862, 0.8696], ["Ga", 0.0211, 0.7535, 0.8929], ["O", 0.7309, 0.2926, 0.7102], ["Si", 0.6705, 0.6895, 0.9538], ["Si", 0.3799, 0.0454, 0.8459], ["Ga", 0.4466, 0.8024, 0.8808], ["Si", 0.996, 0.8503, 0.9502], ["O", 0.8849, 0.0842, 0.9116], ["N", 0.425, 0.6302, 0.6628], ["Ga", 0.5741, 0.0881, 0.7215], ["Si", 0.1461, 0.533, 0.8976], ["O", 0.1941, 0.8068, 0.7999], ["O", 0.8493, 0.8552, 0.7827], ["Si", 0.8814, 0.9938, 0.8018], ["O", 0.9592, 0.2544, 0.7222], ["O", 0.2871, 0.6416, 0.7114], ["N", 0.8561, 0.5265, 0.6614], ["O", 0.6554, 0.3206, 0.9644], ["Ga", 0.0677, 0.2767, 0.6904], ["Si", 0.9841, 0.2189, 0.6383], ["N", 0.1113, 0.6628, 0.909], ["Si", 0.1523, 0.6506, 0.7241], ["O", 0.5018, 0.0384, 0.9633], ["N", 0.5015, 0.323, 0.665], ["O", 0.5839, 0.6697, 0.9245]]}, "structure_after_r2scan": {"lattice_angstrom": [[9.228, 5.328, 0.0], [-9.228, 5.328, 0.0], [0.0, 0.0, 47.226]], "sites_fractional": [["Si", 0.9953, 0.4943, 0.5807], ["Si", 0.1662, 0.8298, 0.5791], ["Si", 0.0057, 0.9948, 0.5815], ["Si", 0.1563, 0.3249, 0.5809], ["Si", 0.3279, 0.662, 0.58], ["Si", 0.3339, 0.1711, 0.5786], ["Si", 0.4985, 0.4973, 0.5803], ["Si", 0.6581, 0.8218, 0.5827], ["Si", 0.4921, 0.9981, 0.5791], ["Si", 0.6623, 0.3304, 0.5796], ["Si", 0.8341, 0.6653, 0.5811], ["Si", 0.8297, 0.1585, 0.5812], ["C", 0.1625, 0.6614, 0.5668], ["C", 0.3283, 0.9998, 0.5659], ["C", 0.164, 0.1642, 0.5667], ["C", 0.3283, 0.4944, 0.5682], ["C", 0.497, 0.8301, 0.5677], ["C", 0.5003, 0.334, 0.5654], ["C", 0.6658, 0.6637, 0.5675], ["C", 0.8317, 0.991, 0.5695], ["C", 0.6651, 0.1634, 0.5674], ["C", 0.8305, 0.4973, 0.5677], ["C", 0.9993, 0.8288, 0.5669], ["C", 0.9939, 0.3281, 0.5669], ["Si", 0.1657, 0.6654, 0.527], ["Si", 0.3322, 0.0001, 0.5265], ["Si", 0.1659, 0.1661, 0.527], ["Si", 0.3321, 0.4985, 0.5275], ["Si", 0.4999, 0.8327, 0.5274], ["Si", 0.5004, 0.334, 0.5264], ["Si", 0.6668, 0.6665, 0.5274], ["Si", 0.8329, 0.9976, 0.5281], ["Si", 0.667, 0.1664, 0.5272], ["Si", 0.8327, 0.4996, 0.5273], ["Si", 0.9998, 0.8327, 0.5271], ["Si", 0.9987, 0.3323, 0.5272], ["C", 0.1667, 0.5, 0.5137], ["C", 0.3333, 0.8333, 0.5137], ["C", 0.1667, 1.0, 0.5137], ["C", 0.3333, 0.3333, 0.5137], ["C", 0.5, 0.6667, 0.5137], ["C", 0.5, 0.1667, 0.5137], ["C", 0.6667, 0.5, 0.5137], ["C", 0.8333, 0.8333, 0.5137], ["C", 0.6667, 1.0, 0.5137], ["C", 0.8333, 0.3333, 0.5137], ["C", 0.0, 0.6667, 0.5137], ["C", 0.0, 0.1667, 0.5137], ["Si", 0.1667, 0.5, 0.4736], ["Si", 0.3333, 0.8333, 0.4736], ["Si", 0.1667, 1.0, 0.4736], ["Si", 0.3333, 0.3333, 0.4736], ["Si", 0.5, 0.6667, 0.4736], ["Si", 0.5, 0.1667, 0.4736], ["Si", 0.6667, 0.5, 0.4736], ["Si", 0.8333, 0.8333, 0.4736], ["Si", 0.6667, 1.0, 0.4736], ["Si", 0.8333, 0.3333, 0.4736], ["Si", 0.0, 0.6667, 0.4736], ["Si", 0.0, 0.1667, 0.4736], ["C", 0.1667, 0.6667, 0.4603], ["C", 0.3333, 0.0, 0.4603], ["C", 0.1667, 0.1667, 0.4603], ["C", 0.3333, 0.5, 0.4603], ["C", 0.5, 0.8333, 0.4603], ["C", 0.5, 0.3333, 0.4603], ["C", 0.6667, 0.6667, 0.4603], ["C", 0.8333, 0.0, 0.4603], ["C", 0.6667, 0.1667, 0.4603], ["C", 0.8333, 0.5, 0.4603], ["C", 0.0, 0.8333, 0.4603], ["C", 0.0, 0.3333, 0.4603], ["Si", 0.1667, 0.6667, 0.4203], ["Si", 0.3333, 0.0, 0.4203], ["Si", 0.1667, 0.1667, 0.4203], ["Si", 0.3333, 0.5, 0.4203], ["Si", 0.5, 0.8333, 0.4203], ["Si", 0.5, 0.3333, 0.4203], ["Si", 0.6667, 0.6667, 0.4203], ["Si", 0.8333, 0.0, 0.4203], ["Si", 0.6667, 0.1667, 0.4203], ["Si", 0.8333, 0.5, 0.4203], ["Si", 0.0, 0.8333, 0.4203], ["Si", 0.0, 0.3333, 0.4203], ["C", 1.0, 0.5, 0.4071], ["C", 0.1667, 0.8333, 0.4071], ["C", 0.0, 0.0, 0.4071], ["C", 0.1667, 0.3333, 0.4071], ["C", 0.3333, 0.6667, 0.4071], ["C", 0.3333, 0.1667, 0.4071], ["C", 0.5, 0.5, 0.4071], ["C", 0.6667, 0.8333, 0.4071], ["C", 0.5, 1.0, 0.4071], ["C", 0.6667, 0.3333, 0.4071], ["C", 0.8333, 0.6667, 0.4071], ["C", 0.8333, 0.1667, 0.4071], ["Si", 1.0, 0.5, 0.367], ["Si", 0.1667, 0.8333, 0.367], ["Si", 0.0, 0.0, 0.367], ["Si", 0.1667, 0.3333, 0.367], ["Si", 0.3333, 0.6667, 0.367], ["Si", 0.3333, 0.1667, 0.367], ["Si", 0.5, 0.5, 0.367], ["Si", 0.6667, 0.8333, 0.367], ["Si", 0.5, 1.0, 0.367], ["Si", 0.6667, 0.3333, 0.367], ["Si", 0.8333, 0.6667, 0.367], ["Si", 0.8333, 0.1667, 0.367], ["C", 0.1667, 0.6667, 0.3537], ["C", 0.3333, 0.0, 0.3537], ["C", 0.1667, 0.1667, 0.3537], ["C", 0.3333, 0.5, 0.3537], ["C", 0.5, 0.8333, 0.3537], ["C", 0.5, 0.3333, 0.3537], ["C", 0.6667, 0.6667, 0.3537], ["C", 0.8333, 0.0, 0.3537], ["C", 0.6667, 0.1667, 0.3537], ["C", 0.8333, 0.5, 0.3537], ["C", 0.0, 0.8333, 0.3537], ["C", 0.0, 0.3333, 0.3537], ["H", 0.1667, 0.6667, 0.331], ["H", 0.3333, 0.0, 0.331], ["H", 0.1667, 0.1667, 0.331], ["H", 0.3333, 0.5, 0.331], ["H", 0.5, 0.8333, 0.331], ["H", 0.5, 0.3333, 0.331], ["H", 0.6667, 0.6667, 0.331], ["H", 0.8333, 0.0, 0.331], ["H", 0.6667, 0.1667, 0.331], ["H", 0.8333, 0.5, 0.331], ["H", 0.0, 0.8333, 0.331], ["H", 0.0, 0.3333, 0.331], ["Si", 0.0036, 0.5028, 0.0009], ["Si", 0.1643, 0.8353, 0.9991], ["Si", 0.0024, 0.0017, 0.0008], ["Si", 0.1662, 0.3339, 0.0017], ["Si", 0.339, 0.664, 0.9959], ["Si", 0.3312, 0.1736, 0.0004], ["Si", 0.5074, 0.5063, 0.0026], ["Si", 0.6702, 0.8399, 0.0013], ["Si", 0.5008, 0.0078, 0.9979], ["Si", 0.6663, 0.3328, 0.9988], ["Si", 0.835, 0.6728, 0.9997], ["Si", 0.8397, 0.175, 1.0], ["C", 0.1729, 0.6703, 0.0115], ["C", 0.333, 0.0042, 0.0118], ["C", 0.1653, 0.1684, 0.0143], ["C", 0.3361, 0.5012, 0.0128], ["C", 0.4993, 0.8372, 0.011], ["C", 0.5029, 0.3359, 0.0133], ["C", 0.6716, 0.6733, 0.0152], ["C", 0.8371, 0.0066, 0.0128], ["C", 0.6692, 0.1688, 0.0125], ["C", 0.834, 0.5025, 0.0114], ["C", 0.0008, 0.8349, 0.0142], ["C", 0.0022, 0.3381, 0.0149], ["Si", 0.1687, 0.6675, 0.0525], ["Si", 0.3331, 0.0005, 0.0526], ["Si", 0.1661, 0.1666, 0.0538], ["Si", 0.3336, 0.5007, 0.0532], ["Si", 0.4988, 0.8337, 0.0523], ["Si", 0.5006, 0.3333, 0.0534], ["Si", 0.6682, 0.6681, 0.0541], ["Si", 0.8341, 0.0014, 0.0532], ["Si", 0.667, 0.1667, 0.0529], ["Si", 0.8331, 0.5003, 0.0528], ["Si", 0.9999, 0.8333, 0.0536], ["Si", 0.0, 0.3339, 0.054], ["C", 0.1667, 0.5, 0.0665], ["C", 0.3333, 0.8333, 0.0665], ["C", 0.1667, 1.0, 0.0665], ["C", 0.3333, 0.3333, 0.0665], ["C", 0.5, 0.6667, 0.0665], ["C", 0.5, 0.1667, 0.0665], ["C", 0.6667, 0.5, 0.0665], ["C", 0.8333, 0.8333, 0.0665], ["C", 0.6667, 1.0, 0.0665], ["C", 0.8333, 0.3333, 0.0665], ["C", 0.0, 0.6667, 0.0665], ["C", 0.0, 0.1667, 0.0665], ["Si", 0.1667, 0.5, 0.1066], ["Si", 0.3333, 0.8333, 0.1066], ["Si", 0.1667, 1.0, 0.1066], ["Si", 0.3333, 0.3333, 0.1066], ["Si", 0.5, 0.6667, 0.1066], ["Si", 0.5, 0.1667, 0.1066], ["Si", 0.6667, 0.5, 0.1066], ["Si", 0.8333, 0.8333, 0.1066], ["Si", 0.6667, 1.0, 0.1066], ["Si", 0.8333, 0.3333, 0.1066], ["Si", 0.0, 0.6667, 0.1066], ["Si", 0.0, 0.1667, 0.1066], ["C", 0.1667, 0.6667, 0.12], ["C", 0.3333, 0.0, 0.12], ["C", 0.1667, 0.1667, 0.12], ["C", 0.3333, 0.5, 0.12], ["C", 0.5, 0.8333, 0.12], ["C", 0.5, 0.3333, 0.12], ["C", 0.6667, 0.6667, 0.12], ["C", 0.8333, 0.0, 0.12], ["C", 0.6667, 0.1667, 0.12], ["C", 0.8333, 0.5, 0.12], ["C", 0.0, 0.8333, 0.12], ["C", 0.0, 0.3333, 0.12], ["Si", 0.1667, 0.6667, 0.16], ["Si", 0.3333, 0.0, 0.16], ["Si", 0.1667, 0.1667, 0.16], ["Si", 0.3333, 0.5, 0.16], ["Si", 0.5, 0.8333, 0.16], ["Si", 0.5, 0.3333, 0.16], ["Si", 0.6667, 0.6667, 0.16], ["Si", 0.8333, 0.0, 0.16], ["Si", 0.6667, 0.1667, 0.16], ["Si", 0.8333, 0.5, 0.16], ["Si", 0.0, 0.8333, 0.16], ["Si", 0.0, 0.3333, 0.16], ["C", 1.0, 0.5, 0.1732], ["C", 0.1667, 0.8333, 0.1732], ["C", 0.0, 0.0, 0.1732], ["C", 0.1667, 0.3333, 0.1732], ["C", 0.3333, 0.6667, 0.1732], ["C", 0.3333, 0.1667, 0.1732], ["C", 0.5, 0.5, 0.1732], ["C", 0.6667, 0.8333, 0.1732], ["C", 0.5, 1.0, 0.1732], ["C", 0.6667, 0.3333, 0.1732], ["C", 0.8333, 0.6667, 0.1732], ["C", 0.8333, 0.1667, 0.1732], ["Si", 1.0, 0.5, 0.2133], ["Si", 0.1667, 0.8333, 0.2133], ["Si", 0.0, 0.0, 0.2133], ["Si", 0.1667, 0.3333, 0.2133], ["Si", 0.3333, 0.6667, 0.2133], ["Si", 0.3333, 0.1667, 0.2133], ["Si", 0.5, 0.5, 0.2133], ["Si", 0.6667, 0.8333, 0.2133], ["Si", 0.5, 1.0, 0.2133], ["Si", 0.6667, 0.3333, 0.2133], ["Si", 0.8333, 0.6667, 0.2133], ["Si", 0.8333, 0.1667, 0.2133], ["C", 0.1667, 0.6667, 0.2266], ["C", 0.3333, 0.0, 0.2266], ["C", 0.1667, 0.1667, 0.2266], ["C", 0.3333, 0.5, 0.2266], ["C", 0.5, 0.8333, 0.2266], ["C", 0.5, 0.3333, 0.2266], ["C", 0.6667, 0.6667, 0.2266], ["C", 0.8333, 0.0, 0.2266], ["C", 0.6667, 0.1667, 0.2266], ["C", 0.8333, 0.5, 0.2266], ["C", 0.0, 0.8333, 0.2266], ["C", 0.0, 0.3333, 0.2266], ["H", 0.1667, 0.6667, 0.2493], ["H", 0.3333, 0.0, 0.2493], ["H", 0.1667, 0.1667, 0.2493], ["H", 0.3333, 0.5, 0.2493], ["H", 0.5, 0.8333, 0.2493], ["H", 0.5, 0.3333, 0.2493], ["H", 0.6667, 0.6667, 0.2493], ["H", 0.8333, 0.0, 0.2493], ["H", 0.6667, 0.1667, 0.2493], ["H", 0.8333, 0.5, 0.2493], ["H", 0.0, 0.8333, 0.2493], ["H", 0.0, 0.3333, 0.2493], ["O", 0.5315, 0.1661, 0.8567], ["N", 0.3329, 0.6452, 0.958], ["N", 0.7542, 0.6149, 0.8169], ["N", 0.9869, 0.8719, 0.914], ["N", 0.2659, 0.0289, 0.655], ["N", 0.0384, 0.1234, 0.6617], ["O", 0.263, 0.3056, 0.8377], ["Ga", 0.65, 0.1076, 0.6334], ["Si", 0.6533, 0.063, 0.787], ["N", 0.4053, 0.0773, 0.709], ["Si", 0.4078, 0.5745, 0.9315], ["O", 0.6887, 0.1697, 0.921], ["Ga", 0.1862, 0.6924, 0.9458], ["O", 0.7872, 0.9119, 0.8304], ["O", 0.1722, 0.7923, 0.7163], ["N", 0.8245, 0.1457, 0.618], ["Ga", 0.8928, 0.3176, 0.7915], ["O", 0.3646, 0.0547, 0.8121], ["O", 0.5562, 0.732, 0.7618], ["Si", 0.1924, 0.293, 0.802], ["Si", 0.0658, 0.6517, 0.7832], ["Ga", 0.6962, 0.3588, 0.6765], ["Si", 0.3132, 0.678, 0.6481], ["Si", 0.4972, 0.3349, 0.6291], ["O", 0.6268, 0.7835, 0.6175], ["O", 0.8672, 0.2065, 0.9652], ["O", 0.455, 0.2009, 0.924], ["Si", 0.9874, 0.482, 0.6497], ["O", 0.2442, 0.0508, 0.8571], ["O", 0.2932, 0.9721, 0.7586], ["O", 0.6383, 0.3239, 0.6148], ["O", 0.1495, 0.6026, 0.6591], ["N", 0.9691, 0.8345, 0.6649], ["O", 0.1825, 0.8328, 0.6138], ["Si", 0.6166, 0.784, 0.7291], ["Si", 0.0155, 0.3433, 0.9523], ["Ga", 0.4396, 0.8022, 0.8251], ["Si", 0.8572, 0.562, 0.8352], ["Ga", 0.6741, 0.7175, 0.8329], ["N", 0.4863, 0.6723, 0.8451], ["O", 0.1219, 0.2999, 0.6149], ["O", 0.009, 0.9881, 0.9662], ["Si", 0.4198, 0.135, 0.6751], ["N", 0.0854, 0.3655, 0.8015], ["N", 0.7199, 0.1986, 0.8126], ["Si", 0.8925, 0.347, 0.7259], ["Si", 0.8466, 0.6713, 0.6501], ["N", 0.1391, 0.4657, 0.8645], ["Ga", 0.3276, 0.4964, 0.8598], ["N", 0.8316, 0.6973, 0.9622], ["N", 0.3395, 0.6005, 0.8999], ["O", 0.5846, 0.9054, 0.7165], ["O", 0.1757, 0.1502, 0.9174], ["Si", 0.3397, 0.9355, 0.788], ["Si", 0.3683, 0.55, 0.6959], ["Ga", 0.9432, 0.8823, 0.7018], ["O", 0.6622, 0.5511, 0.7634], ["N", 0.9685, 0.3242, 0.6616], ["N", 0.1342, 0.8183, 0.9628], ["O", 0.0569, 0.3843, 0.9195], ["Si", 0.6998, 0.2316, 0.8468], ["N", 0.5087, 0.4924, 0.6172], ["N", 0.9675, 0.5359, 0.8113], ["O", 0.9889, 0.4888, 0.6149], ["Si", 0.7979, 0.6701, 0.7813], ["O", 0.2626, 0.3794, 0.6975], ["Si", 0.017, 0.0438, 0.9032], ["N", 0.4766, 0.0109, 0.6145], ["O", 0.7738, 0.1693, 0.8695], ["O", 0.5378, 0.5385, 0.9687], ["Si", 0.1503, 0.1209, 0.844], ["O", 0.1514, 0.6191, 0.7585], ["Si", 0.0854, 0.001, 0.6491], ["O", 0.5827, 0.1314, 0.6675], ["Si", 0.3286, 0.2391, 0.9338], ["Si", 0.561, 0.6399, 0.6392], ["Ga", 0.4847, 0.5342, 0.7609], ["O", 0.8099, 0.0588, 0.7839], ["O", 0.3336, 0.3811, 0.7814], ["O", 0.145, 0.3284, 0.9671], ["O", 0.7807, 0.8223, 0.7216], ["O", 0.6742, 0.8299, 0.9669], ["O", 0.3654, 0.404, 0.9286], ["Si", 0.7415, 0.0825, 0.8995], ["Si", 0.2442, 0.9628, 0.7252], ["O", 0.3215, 0.6571, 0.6144], ["Si", 0.3203, 0.9315, 0.6342], ["O", 0.8731, 0.3785, 0.7581], ["O", 0.7791, 0.4075, 0.8523], ["O", 0.6138, 0.9171, 0.8981], ["O", 0.6873, 0.6469, 0.6595], ["Ga", 0.0737, 0.4697, 0.8306], ["N", 0.3719, 0.869, 0.8549], ["N", 0.4878, 0.9108, 0.7931], ["O", 0.354, 0.207, 0.6127], ["O", 0.9453, 0.6877, 0.8588], ["O", 0.8494, 0.6782, 0.6154], ["O", 0.3187, 0.1951, 0.9668], ["O", 0.6233, 0.1184, 0.7579], ["O", 0.3657, 0.8436, 0.6563], ["O", 0.0381, 0.9934, 0.6154], ["Si", 0.5747, 0.1785, 0.9422], ["O", 0.0167, 0.4905, 0.9654], ["O", 0.1139, 0.9974, 0.7201], ["O", 0.5098, 0.6025, 0.7173], ["N", 0.0741, 0.1015, 0.8105], ["O", 0.0005, 0.5073, 0.7122], ["O", 0.9461, 0.6812, 0.7692], ["O", 0.0339, 0.0775, 0.8693], ["Ga", 0.023, 0.7455, 0.8926], ["O", 0.7323, 0.2816, 0.7096], ["Si", 0.6703, 0.6869, 0.9536], ["Si", 0.3796, 0.0307, 0.8459], ["Ga", 0.4486, 0.7922, 0.8815], ["Si", 0.9958, 0.8448, 0.95], ["O", 0.8865, 0.0777, 0.9113], ["N", 0.4256, 0.6236, 0.6623], ["Ga", 0.5768, 0.0754, 0.7207], ["Si", 0.1476, 0.5246, 0.8976], ["O", 0.2006, 0.7847, 0.8002], ["O", 0.8527, 0.8435, 0.7823], ["Si", 0.8859, 0.9816, 0.8017], ["O", 0.959, 0.2417, 0.7217], ["O", 0.2885, 0.6293, 0.7111], ["N", 0.8556, 0.5204, 0.6609], ["O", 0.6559, 0.3171, 0.9641], ["Ga", 0.0682, 0.2684, 0.6898], ["Si", 0.9855, 0.2147, 0.6377], ["N", 0.1157, 0.6575, 0.9086], ["Si", 0.1531, 0.6368, 0.7238], ["O", 0.5028, 0.0341, 0.9632], ["N", 0.5032, 0.3153, 0.665], ["O", 0.5858, 0.6632, 0.924]]}, "definitions": "The barrier for holes is the channel's valence edge less the insulator's, and that for electrons is the insulator's conduction edge less the channel's. By our own rule, the glass's valence edge passes over one filled level for every 20 anions, which in oxides usually puts it 0.2 to 0.7 eV under the highest, and with nitrogen can put it further. Its conduction edge passes over up to as many empty levels that are spread over fewer than ten atoms.", "run_times": ["r²SCAN and HSE06 on the channel's crystal (8 atoms): 8 s on 16 vCPUs (Intel Xeon).", "melt, quench and vibrations of the glass with PET-MAD, 6 runs (123 atoms): 2,145 to 3,449 s each on 4 vCPUs (AMD EPYC).", "r²SCAN relaxation of the glass in the DFT code, 6 runs (123 atoms): 153 to 529 s each on 16 vCPUs (AMD EPYC, Intel Xeon).", "levels of the glass in the DFT code, once with HSE06 and twice with dielectric-dependent PBE0, 6 runs (123 atoms): 252 to 461 s each on 16 vCPUs (AMD EPYC, Intel Xeon).", "melt and quench of the insulator on the channel with PET-MAD, 10 runs (301 atoms): 1,266 to 3,832 s each on 16 vCPUs (AMD EPYC, Intel Xeon).", "r²SCAN relaxation of the stack in the DFT code, 10 runs (397 atoms): 159 to 298 s each on 16 vCPUs (AMD EPYC, Intel Xeon)."]}